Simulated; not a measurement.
{"formula": "Cu2In2O5", "space_group": "Pna2_1", "property": "dielectric response", "method": {"name": "r²SCAN finite displacements for the vibrations and the Born charges, by forces and Berry phases, and HSE06 perturbation theory for the electronic permittivity, at 0 K, in its magnetic order", "program": "dft", "known_error": "In our tests of this method on magnetic insulators in which HSE06 gave a value, most of them with a U, the electronic permittivity was typically 5% from the measured one (12 crystals, whose mean errors reached 10%), and the static one typically 7% (15, many measured at room temperature, whose mean errors reached 21%)."}, "notes": ["Perturbation theory here doesn't take r²SCAN with spin, so the electronic permittivity is HSE06's, on the same structure.", "The indices and the reflectance, at normal incidence, hold well below the gap and above the vibrations, and the polarisability is by Clausius and Mossotti's relation. A single permittivity is a mean over directions, and the single index and the reflectance follow from the mean electronic permittivity. The principal indices are listed lowest first, and the birefringence is their spread.", "Tensors have x along a and y in the plane of a and b, and a Born tensor is that of the atom at its site's listed position, with a row for each direction of the field. An element's sites are numbered in the structure's order.", "The listed frequencies are harmonic, at Γ and transverse, with each degenerate set given once. Stability away from Γ wasn't calculated.", "The static permittivity is for a cell that keeps its shape, so it leaves out any part from a piezoelectric strain.", "The remaining notes are on the crystal's structure and ground state.", "r²SCAN can choose the wrong magnetic order, or give one to a crystal that really has none."], "caution": "Some of these results are doubtful; see the notes after them.", "values": {"static_permittivity": 10.1, "electronic_permittivity": 4.38, "ionic_permittivity": 5.71, "refractive_index": 2.09, "principal_refractive_indices": [2.018, 2.121, 2.136], "birefringence": 0.118, "reflectance_below_the_gap": 0.125, "electronic_polarisability_Å3_per_formula_unit": 13.6, "static_permittivity_tensor": [[9.67, 0, 0], [0, 9.51, 0], [0, 0, 11.1]], "electronic_permittivity_tensor": [[4.56, 0, 0], [0, 4.07, 0], [0, 0, 4.5]], "born_charges_e": [{"site": "Cu1", "mean": 1.71, "tensor": [[2.21, 0.37, 0.27], [0.22, 1.07, -0.07], [0.22, -0.14, 1.85]]}, {"site": "Cu2", "mean": 1.7, "tensor": [[2.21, 0.38, 0.27], [0.22, 1.03, -0.06], [0.21, -0.13, 1.85]]}, {"site": "In1", "mean": 3.44, "tensor": [[3.2, 0.01, -0.23], [-0.17, 3.54, 0.3], [-0.12, -0.01, 3.57]]}, {"site": "In2", "mean": 3.43, "tensor": [[3.2, 0.04, -0.24], [0.14, 3.53, -0.22], [-0.12, -0.03, 3.55]]}, {"site": "O1", "mean": -2.02, "tensor": [[-2.34, -0.21, 0.12], [-0.01, -1.74, -0.03], [0.29, -0.06, -1.98]]}, {"site": "O2", "mean": -2.18, "tensor": [[-2.08, 0.04, -0.12], [0.15, -1.91, 0.03], [-0.26, -0.19, -2.54]]}, {"site": "O3", "mean": -1.88, "tensor": [[-1.98, 0, 0.21], [-0.01, -1.9, 0], [0.02, 0, -1.76]]}, {"site": "O4", "mean": -2.18, "tensor": [[-2.09, -0.08, -0.12], [-0.11, -1.89, -0.02], [-0.26, 0.07, -2.55]]}, {"site": "O5", "mean": -2.02, "tensor": [[-2.34, -0.21, 0.11], [0.01, -1.74, -0.07], [0.28, -0.04, -1.98]]}], "infrared_active_frequencies_cm-1": [69, 70, 81, 88, 91, 93, 95, 100, 110, 118, 118, 121, 132, 132, 137, 145, 148, 148, 156, 170, 176, 183, 193, 210, 212, 214, 219, 236, 237, 239, 261, 261, 272, 312, 313, 315, 315, 331, 334, 339, 346, 346, 353, 356, 359, 369, 374, 375, 381, 395, 404, 406, 406, 417, 421, 424, 435, 437, 445, 454, 460, 476, 477, 478, 526, 528, 542, 546, 549, 550, 566, 590, 604, 605, 619, 623, 629, 634], "permittivity_that_each_adds": [0.04, 0.0, 0.21, 0.02, 0.04, 0.0, 0.04, 0.0, 0.0, 0.05, 0.0, 0.0, 0.02, 0.0, 0.0, 0.03, 0.01, 0.0, 0.0, 0.01, 0.0, 0.19, 0.14, 0.03, 0.03, 0.0, 0.57, 0.0, 0.0, 0.09, 0.0, 0.05, 0.0, 0.0, 0.13, 0.0, 0.12, 0.02, 0.01, 0.18, 0.78, 0.0, 0.01, 0.0, 0.0, 0.0, 0.0, 0.1, 0.02, 0.26, 0.09, 0.03, 0.14, 0.14, 0.79, 0.0, 0.0, 0.0, 0.0, 0.03, 0.87, 0.0, 0.22, 0.0, 0.0, 0.0, 0.0, 0.04, 0.01, 0.04, 0.02, 0.0, 0.0, 0.04, 0.0, 0.0, 0.0, 0.0], "other_optical_frequencies_cm-1": [67, 74, 93, 109, 121, 132, 150, 168, 195, 213, 238, 259, 309, 321, 348, 352, 361, 404, 410, 426, 452, 477, 527, 538, 553, 631, 633], "highest_polar_longitudinal_frequency_cm-1": 648}, "structure": {"cell": {"a": 10.577, "b": 3.296, "c": 12.3}, "sites": [["Cu", "4a", 0.0095, 0.1627, 0], ["Cu", "4a", 0.24, 0.3471, 0.1062], ["In", "4a", 0.0384, 0.291, 0.7181], ["In", "4a", 0.2116, 0.2888, 0.3885], ["O", "4a", 0.071, 0.2112, 0.1503], ["O", "4a", 0.0775, 0.7758, 0.3594], ["O", "4a", 0.1244, 0.1897, 0.5528], ["O", "4a", 0.1724, 0.7915, 0.7467], ["O", "4a", 0.1787, 0.2955, 0.9557]], "relaxed_in": "r²SCAN", "starting_structure": "a measured one from the Crystallography Open Database"}, "ground_state": {"method": "r²SCAN", "program": "dft", "energy_above_hull_meV_per_atom": 25, "magnetic_order": "antiferromagnetic"}, "notes_on_the_results": {"notes": ["Of the 5.71 that the ions add to the mean permittivity, 0.87 comes from the vibration at 460 cm⁻¹ (kinetic energy 77% O and 21% Cu), 0.79 from that at 421 cm⁻¹ (75% O and 23% Cu) and 0.78 from that at 346 cm⁻¹ (80% O and 14% Cu). The lowest vibration that adds 0.1 or more is at 81 cm⁻¹ (42% In, 41% Cu and 18% O), and adds 0.21. The polar vibrations' mean frequency, weighted by what each adds and taken over inverse squares, is 235 cm⁻¹. That leaves out those under 81 cm⁻¹, which together add only 0.04.", "The lowest optical vibration's kinetic energy is 53% In, 34% Cu and 13% O, and the highest one's 94% O.", "Where the gap without exact exchange is narrow or closed, as it is here, HSE06's electronic permittivity can be far off.", "For comparison, the crystal was relaxed again and calculated wholly in PBEsol, with a U of 7 eV on Cu. Its volume there is the same. Its gap on the k-mesh is then 1.07 eV. That gives a mean electronic permittivity of 5.67 and a static one of 11.8, with the lowest vibration at 65 cm⁻¹. That relaxation, and any run in PBEsol with phonons or Berry phases, count in this record's times, but not in its values.", "The remaining notes are on the crystal's structure and ground state.", "Without a U, the gap in r²SCAN of a compound with moments on an open d shell can be several times too narrow."]}, "run_times": {"this_property": ["r²SCAN finite-difference Γ-point phonons with their ground state (36 atoms, 56 k-points, spin-polarised): 63 min on 16 vCPUs (AMD EPYC).", "r²SCAN single point with Berry-phase polarisation, 55 runs (36 atoms, 132 k-points, spin-polarised): 72 s to 2.5 min each on 16 vCPUs (AMD EPYC), summing to 1.9 h.", "HSE06 single point (36 atoms, 24 k-points, spin-polarised): 3.1 min on 16 vCPUs (AMD EPYC).", "HSE06 DFPT permittivity and Born charges with their ground state (36 atoms, 24 k-points, further k-points of its own for the field's response, spin-polarised): 39 min on 32 vCPUs (AMD EPYC).", "PBEsol+U single point, 2 runs (36 atoms, 24 k-points, spin-polarised): 78 to 81 s each on 4 vCPUs (AMD EPYC).", "PBEsol+U single point (36 atoms, 108 k-points, spin-polarised): 72 s on 16 vCPUs (AMD EPYC).", "PBEsol+U search for the lowest filling of the orbitals (36 atoms, 6 k-points, spin-polarised, light settings): 47 s on 4 vCPUs (AMD EPYC).", "PBEsol+U relaxation (36 atoms, 24 k-points, spin-polarised, 6 steps): 53 s on 16 vCPUs (AMD EPYC).", "PBEsol+U single point with band energies, 2 runs (36 atoms, 108 k-points, spin-polarised): 74 s (bands at 10 k-points) and 1.7 min (bands at 56 k-points) on 16 vCPUs (AMD EPYC).", "PBEsol+U DFPT Γ-point phonons, permittivity and Born charges with their ground state (36 atoms, 56 k-points, further k-points of its own for the field's response, spin-polarised): 26 min on 16 vCPUs (AMD EPYC).", "Together these used 78 vCPU-hours."]}}